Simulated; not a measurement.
{"formula": "LiTl2AgF8", "space_group": "P-1", "property": "Bader charges", "method": {"name": "r²SCAN, with Bader's analysis of the density", "program": "our DFT code", "known_error": "In our tests on over 100 crystals, our DFT code's and VASP's mean charges of an element differed by 0.01 e in the median, and by about 0.3 e at most, in perchlorates, where our DFT code's match a calculation with all the electrons."}, "notes": ["A Bader charge is not an oxidation state: in a salt it's usually smaller, and in an alloy it also counts how the atoms share the space.", "Our own script averages the atoms' charges, and gives any maximum of the density on a bond between two like atoms of a non-metal or metalloid to those atoms.", "The values leave out spin–orbit coupling.", "The remaining notes are on the crystal's structure and ground state.", "r²SCAN puts Cu's and Ag's filled d levels too high, so such a compound's gap is typically 1 to 2 eV too narrow, and can close."], "values": {"mean_charges_e": {"Li": 0.93, "Tl": 1.96, "Ag": 0.84, "F": -0.71}, "mean_basin_volumes_Å3": {"Li": 3.6, "Tl": 14.8, "Ag": 18.5, "F": 14.1}}, "structure": {"cell": {"a": 4.091, "b": 5.593, "c": 7.231, "alpha": 93.73, "beta": 91.29, "gamma": 91.23}, "sites": [["Li", "1a", 0, 0, 0], ["Tl", "2i", 0.4276, 0.4785, 0.2434], ["Ag", "1b", 0, 0, 0.5], ["F", "2i", 0.077, 0.3635, 0.7457], ["F", "2i", 0.1058, 0.1684, 0.218], ["F", "2i", 0.4002, 0.7306, 0.0162], ["F", "2i", 0.4333, 0.7244, 0.5071]], "relaxed_in": "r²SCAN", "starting_structure": "a calculated one from the Alexandria database"}, "ground_state": {"method": "r²SCAN", "program": "our DFT code", "energy_above_hull_meV_per_atom": 46, "magnetic_order": "none"}, "run_times": {"this_property": ["Our DFT code, r²SCAN single point with Bader charges (12 atoms, 540 k-points): 36 s on 16 vCPUs (Intel Xeon)."]}}